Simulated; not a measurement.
{"pair": "Bi–Bi", "atomic_numbers": [83, 83], "series": ["Short-range repulsion between Bi and another atom", "Short-range repulsion between two atoms of one element"], "about": "The energy of two neutral atoms as they're pushed together, over that of the separate atoms in the same method. It sets how an ion scatters and slows in plasma etching, sputtering and implantation. Each value is that of the lowest electronic state found with the nuclei at rest. A real collision can be too fast to stay in that state, and can eject electrons, and in a solid the neighbours change the last few eV.", "method": "All-electron calculations in PySCF, spin-unrestricted, with scalar relativity (spin-free X2C), Gaussian nuclei, density fitting and no spin–orbit coupling. The basis is Dyall's uncontracted all-electron triple-zeta one, to which we added even-tempered diffuse functions, and d and f functions in its gaps. It has no counterpoise correction. Of the functionals, r²SCAN is the main one, and only ωB97M-V has a term for dispersion.", "search": "At each distance r²SCAN searched the spins and the numbers of filled σ, π, δ and φ orbitals, in the like double-zeta basis, with real orbitals and the symmetry C2v. It moved one electron at a time, tried the neighbouring distances' configurations and orbitals, and tried opposite spins on the two atoms. The other methods ranked up to twelve of its configurations within 2 eV of its lowest, in that basis. Its own lowest few and each of theirs were then run in the triple-zeta basis, where each method gives its lowest. They all start from r²SCAN's orbitals, so they can miss a state that it puts higher or lacks, as where Hartree–Fock would part the two spins further, or slide into another of the same symmetry. No solution's stability was tested, so one may be a saddle point, and too high. For each free atom, up to eight within 2 eV were run in every method. A d-block atom was also run from every high-spin filling of its s and d orbitals, and of their hybrids. Under about 100 eV, Hartree–Fock then made a like search of its own for the pair, and gives the lower of its two results. MP2 and CCSD(T) weren't run on that search's states.", "correlated_methods": "CCSD(T) is unrestricted MP2 in the triple-zeta basis, plus the difference between CCSD(T) and MP2 in the double-zeta one, without its highest empty orbitals. For the pair it's the lowest over the configurations that are lowest in r²SCAN, ωB97M-V or MP2. A run with an amplitude over 0.6 has broken down, and isn't counted, for the pair or for an atom. CCSD(T) also needs the same Hartree–Fock determinant in both bases. So under 100 eV it isn't given where a jump in the difference between their MP2 correlation energies suggests otherwise, as at about 0.2% of points. MP2 and CCSD(T) correlate the outer 30 of the 166 electrons, and are given only at distances where a gap still lies between those and the rest. In MP2 tests of four heavy pairs that freeze shallow shells, that raised the repulsion by up to 4% at 20 to 110 eV, and by up to 16% at a few eV.", "formulas": "ZBL, Kr–C and Molière aren't calculations of this pair. They're the general screened Coulomb formulas that simulators of sputtering and implantation use, with the last two on Firsov's screening length, as in SDTrimSP's manual (Mutzke et al., report IPP 2019-02).", "numerical_checks": "A sample of 89 pairs was searched again, about twice as widely. Atoms with open d shells are the hardest to search, and there is one such atom in 39 of those pairs, and two in 14. Of the sample's 1845 distances, the second search was over 0.05 eV lower at 5 (at worst by 0.08 eV, for Mg–La at 2.2 Å, or 4% of its energy of 2.11 eV), and the first at 4 (at worst by 0.12 eV, for Br–Zr at 2 Å, or 7.1% of its energy of -1.67 eV). At 24 test geometries of 12 pairs, a much finer grid, exact integrals on the same density, and dropping fewer nearly dependent functions each moved r²SCAN's repulsion by at most 0.004 eV, and at most 0.7%.", "lab_check": "This sort of pair hasn't been checked against measurements, which we have only for pairs of noble gases. Pairs of noble gases missed our check against 26 curves of 14 pairs, which were fitted to the scattering of fast beams between 1954 and 1974, and mostly come from one review (Leonas, Sov. Phys. Usp. 15, 266 (1973)). At the middles of those curves, from 0.4 to 78 eV, r²SCAN's closest approach is off by a mean 5.4% (the mark was 5%, the signed mean is +3.7% and the worst 13%), CCSD(T)'s by 5.4% and the ZBL formula's by 9.7%. In its changes between pairs, of a mean 0.61 Å, r²SCAN is off by 21% (the mark was a third), with the right sign in 219 of the 222 over 0.1 Å.", "doubts": ["All the methods lack spin–orbit coupling, which is strong in Bi. In rough tests of six pairs with W, Pt, Pb or Bi (smeared r²SCAN without spin, in the double-zeta basis), it raised the repulsion by 8 to 48% at 2 to 5 eV, and moved it by up to 5% near 35 eV, and by at most 0.6% over 200 eV. So the last few eV are probably too low, and the free atom's spin needn't be the real one's."], "free_atoms_in_r²SCAN": {"Bi": {"spin": 3, "highest_filled_level_eV": -5.56}}, "energies_eV": [{"distance_Å": 0.45, "r²SCAN": 8768.0, "LDA": 8743.5, "PBE0": 8760.3, "ωB97M-V": 8765.0, "Hartree–Fock": 8779.1, "ZBL": 10164.3, "Kr–C": 8138.1, "Molière": 10532.8}, {"distance_Å": 0.5, "r²SCAN": 6187.0, "LDA": 6166.5, "PBE0": 6181.1, "ωB97M-V": 6185.6, "Hartree–Fock": 6197.9, "ZBL": 7257.4, "Kr–C": 5706.0, "Molière": 7580.0}, {"distance_Å": 0.6, "r²SCAN": 3353.7, "LDA": 3336.7, "PBE0": 3349.7, "ωB97M-V": 3353.4, "Hartree–Fock": 3368.4, "ZBL": 3901.3, "Kr–C": 2959.7, "Molière": 4048.4}, {"distance_Å": 0.7, "r²SCAN": 1951.8, "LDA": 1938.2, "PBE0": 1949.0, "ωB97M-V": 1952.2, "Hartree–Fock": 1965.6, "ZBL": 2211.9, "Kr–C": 1617.6, "Molière": 2226.4}, {"distance_Å": 0.8, "r²SCAN": 1183.0, "LDA": 1172.2, "PBE0": 1181.2, "ωB97M-V": 1184.1, "Hartree–Fock": 1195.5, "ZBL": 1305.7, "Kr–C": 916.4, "Molière": 1250.3}, {"distance_Å": 0.9, "r²SCAN": 739.1, "LDA": 729.1, "PBE0": 737.3, "ωB97M-V": 739.4, "Hartree–Fock": 750.0, "MP2": 740.8, "CCSD(T)": 742.7, "ZBL": 796.5, "Kr–C": 532.5, "Molière": 713.3}, {"distance_Å": 1.0, "r²SCAN": 468.5, "LDA": 460.3, "PBE0": 466.9, "ωB97M-V": 468.4, "Hartree–Fock": 477.8, "MP2": 468.9, "CCSD(T)": 470.8, "ZBL": 499.8, "Kr–C": 315.1, "Molière": 412.0}, {"distance_Å": 1.1, "r²SCAN": 300.3, "LDA": 293.7, "PBE0": 298.9, "ωB97M-V": 299.9, "Hartree–Fock": 307.3, "MP2": 300.1, "CCSD(T)": 301.6, "ZBL": 321.5, "Kr–C": 189.0, "Molière": 240.4}, {"distance_Å": 1.2, "r²SCAN": 194.6, "LDA": 189.2, "PBE0": 193.4, "ωB97M-V": 194.1, "Hartree–Fock": 199.9, "MP2": 193.9, "CCSD(T)": 195.1, "ZBL": 211.6, "Kr–C": 114.5, "Molière": 141.5}, {"distance_Å": 1.3, "r²SCAN": 127.4, "LDA": 123.0, "PBE0": 126.5, "ωB97M-V": 126.8, "Hartree–Fock": 131.7, "MP2": 126.5, "CCSD(T)": 127.5, "ZBL": 142.0, "Kr–C": 69.97, "Molière": 83.81}, {"distance_Å": 1.4, "r²SCAN": 84.06, "LDA": 80.3, "PBE0": 83.32, "ωB97M-V": 83.54, "Hartree–Fock": 87.82, "MP2": 83.11, "CCSD(T)": 83.93, "ZBL": 97.1, "Kr–C": 43.04, "Molière": 49.95}, {"distance_Å": 1.5, "r²SCAN": 55.67, "LDA": 52.39, "PBE0": 55.06, "ωB97M-V": 55.17, "Hartree–Fock": 59.07, "MP2": 54.74, "CCSD(T)": 55.46, "ZBL": 67.46, "Kr–C": 26.62, "Molière": 29.93}, {"distance_Å": 1.6, "r²SCAN": 36.74, "LDA": 33.82, "PBE0": 36.24, "ωB97M-V": 36.28, "Hartree–Fock": 39.92, "MP2": 35.88, "CCSD(T)": 36.52, "ZBL": 47.54, "Kr–C": 16.54, "Molière": 18.01}, {"distance_Å": 1.8, "r²SCAN": 15.19, "LDA": 12.76, "PBE0": 14.81, "ωB97M-V": 14.79, "Hartree–Fock": 18.11, "MP2": 14.51, "CCSD(T)": 15.01, "ZBL": 24.45, "Kr–C": 6.462, "Molière": 6.594}, {"distance_Å": 2.0, "r²SCAN": 5.014, "LDA": 2.911, "PBE0": 4.715, "ωB97M-V": 4.716, "Hartree–Fock": 7.841, "MP2": 4.506, "CCSD(T)": 4.886, "ZBL": 13.05, "Kr–C": 2.557, "Molière": 2.445}, {"distance_Å": 2.2, "r²SCAN": 0.304, "LDA": -1.59, "PBE0": 0.07, "ωB97M-V": 0.141, "Hartree–Fock": 3.124, "MP2": -0.098, "CCSD(T)": 0.195, "ZBL": 7.151, "Kr–C": 1.022, "Molière": 0.916}, {"distance_Å": 2.4, "r²SCAN": -1.635, "LDA": -3.403, "PBE0": -1.812, "ωB97M-V": -1.636, "Hartree–Fock": 0.981, "MP2": -2.006, "CCSD(T)": -1.761, "ZBL": 3.995, "Kr–C": 0.412, "Molière": 0.346}, {"distance_Å": 2.6, "r²SCAN": -2.161, "LDA": -3.848, "PBE0": -2.272, "ωB97M-V": -2.021, "Hartree–Fock": 0.065, "MP2": -1.528, "CCSD(T)": -2.052, "ZBL": 2.264, "Kr–C": 0.167, "Molière": 0.132}], "closest_approach": {"about": "The turning point of a head-on collision with that energy in the centre-of-mass frame, by interpolating each method's energies.", "values": [{"energy_eV": 1, "distance_Å": {"r²SCAN": 2.156, "LDA": 2.066, "PBE0": 2.143, "ωB97M-V": 2.145, "Hartree–Fock": 2.398, "MP2": 2.134, "CCSD(T)": 2.151, "ZBL": 2.894, "Kr–C": 2.205, "Molière": 2.182}, "formulas'_errors_in_%_of_r²SCAN's_distance": {"ZBL": 34.2, "Kr–C": 2.2, "Molière": 1.2}, "of_the_methods_but_Hartree–Fock": {"spread_in_%_of_r²SCAN's_distance": 4.2, "against_ZBL": "all stop the atoms closer together"}}, {"energy_eV": 3, "distance_Å": {"r²SCAN": 2.067, "LDA": 1.997, "PBE0": 2.056, "ωB97M-V": 2.057, "Hartree–Fock": 2.208, "MP2": 2.049, "CCSD(T)": 2.062, "ZBL": 2.5, "Kr–C": 1.965, "Molière": 1.959}, "formulas'_errors_in_%_of_r²SCAN's_distance": {"ZBL": 21.0, "Kr–C": -4.9, "Molière": -5.2}, "of_the_methods_but_Hartree–Fock": {"spread_in_%_of_r²SCAN's_distance": 3.4, "against_ZBL": "all stop the atoms closer together"}}, {"energy_eV": 10, "distance_Å": {"r²SCAN": 1.883, "LDA": 1.843, "PBE0": 1.877, "ωB97M-V": 1.876, "Hartree–Fock": 1.944, "MP2": 1.872, "CCSD(T)": 1.88, "ZBL": 2.088, "Kr–C": 1.707, "Molière": 1.717}, "formulas'_errors_in_%_of_r²SCAN's_distance": {"ZBL": 10.8, "Kr–C": -9.4, "Molière": -8.8}, "of_the_methods_but_Hartree–Fock": {"spread_in_%_of_r²SCAN's_distance": 2.2, "against_ZBL": "all stop the atoms closer together"}}, {"energy_eV": 30, "distance_Å": {"r²SCAN": 1.648, "LDA": 1.627, "PBE0": 1.644, "ωB97M-V": 1.644, "Hartree–Fock": 1.673, "MP2": 1.641, "CCSD(T)": 1.646, "ZBL": 1.737, "Kr–C": 1.475, "Molière": 1.5}, "formulas'_errors_in_%_of_r²SCAN's_distance": {"ZBL": 5.4, "Kr–C": -10.5, "Molière": -9.0}, "of_the_methods_but_Hartree–Fock": {"spread_in_%_of_r²SCAN's_distance": 1.3, "against_ZBL": "all stop the atoms closer together"}}, {"energy_eV": 100, "distance_Å": {"r²SCAN": 1.358, "LDA": 1.348, "PBE0": 1.356, "ωB97M-V": 1.357, "Hartree–Fock": 1.368, "MP2": 1.356, "CCSD(T)": 1.358, "ZBL": 1.392, "Kr–C": 1.227, "Molière": 1.266}, "formulas'_errors_in_%_of_r²SCAN's_distance": {"ZBL": 2.5, "Kr–C": -9.6, "Molière": -6.8}, "of_the_methods_but_Hartree–Fock": {"spread_in_%_of_r²SCAN's_distance": 0.7, "against_ZBL": "all stop the atoms closer together"}}, {"energy_eV": 300, "distance_Å": {"r²SCAN": 1.1, "LDA": 1.095, "PBE0": 1.099, "ωB97M-V": 1.1, "Hartree–Fock": 1.106, "MP2": 1.1, "CCSD(T)": 1.101, "ZBL": 1.116, "Kr–C": 1.009, "Molière": 1.059}, "formulas'_errors_in_%_of_r²SCAN's_distance": {"ZBL": 1.5, "Kr–C": -8.2, "Molière": -3.8}, "of_the_methods_but_Hartree–Fock": {"spread_in_%_of_r²SCAN's_distance": 0.5, "against_ZBL": "all stop the atoms closer together"}}, {"energy_eV": 1000, "distance_Å": {"r²SCAN": 0.835, "LDA": 0.833, "PBE0": 0.835, "ωB97M-V": 0.835, "Hartree–Fock": 0.838, "ZBL": 0.853, "Kr–C": 0.784, "Molière": 0.839}, "formulas'_errors_in_%_of_r²SCAN's_distance": {"ZBL": 2.2, "Kr–C": -6.1, "Molière": 0.5}, "of_the_methods_but_Hartree–Fock": {"spread_in_%_of_r²SCAN's_distance": 0.3, "against_ZBL": "all stop the atoms closer together"}}, {"energy_eV": 3000, "distance_Å": {"r²SCAN": 0.62, "LDA": 0.619, "PBE0": 0.62, "ωB97M-V": 0.62, "Hartree–Fock": 0.621, "ZBL": 0.645, "Kr–C": 0.598, "Molière": 0.65}, "formulas'_errors_in_%_of_r²SCAN's_distance": {"ZBL": 4.1, "Kr–C": -3.5, "Molière": 4.8}, "of_the_methods_but_Hartree–Fock": {"spread_in_%_of_r²SCAN's_distance": 0.2, "against_ZBL": "all stop the atoms closer together"}}]}, "momentum_transfer_cross_section": {"about": "The classical scattering integral of 1 − cos θ over the impact area, at that energy in the centre-of-mass frame, by our own quadrature. A calculated curve counts only where it's positive, so the pair's attraction is left out. The nuclear stopping is the energy that the moving atom loses to one at rest, integrated over the impact area, and so is that area times half its loss in a head-on collision. It's for the elements' mean masses, and leaves out electronic stopping.", "values": [{"energy_eV": 100, "area_Å²": {"r²SCAN": 6.58, "LDA": 6.48, "PBE0": 6.56, "ωB97M-V": 6.56, "Hartree–Fock": 6.66, "MP2": 6.55, "CCSD(T)": 6.57, "ZBL": 6.93, "Kr–C": 5.27, "Molière": 5.55}, "formulas'_errors_in_%_of_r²SCAN's_area": {"ZBL": 5.3, "Kr–C": -19.9, "Molière": -15.7}, "nuclear_stopping": {"Bi on Bi": {"energy_in_the_laboratory_eV": 200, "eV_Å²": {"r²SCAN": 658.0, "ZBL": 693.0}}}}, {"energy_eV": 300, "area_Å²": {"r²SCAN": 4.4, "LDA": 4.35, "PBE0": 4.39, "ωB97M-V": 4.39, "Hartree–Fock": 4.43, "MP2": 4.39, "CCSD(T)": 4.4, "ZBL": 4.51, "Kr–C": 3.64, "Molière": 3.95}, "formulas'_errors_in_%_of_r²SCAN's_area": {"ZBL": 2.7, "Kr–C": -17.2, "Molière": -10.1}, "nuclear_stopping": {"Bi on Bi": {"energy_in_the_laboratory_eV": 600, "eV_Å²": {"r²SCAN": 1320.0, "ZBL": 1350.0}}}}, {"energy_eV": 1000, "area_Å²": {"r²SCAN": 2.62, "LDA": 2.6, "PBE0": 2.62, "ωB97M-V": 2.62, "Hartree–Fock": 2.64, "ZBL": 2.7, "Kr–C": 2.26, "Molière": 2.56}, "formulas'_errors_in_%_of_r²SCAN's_area": {"ZBL": 2.9, "Kr–C": -13.6, "Molière": -2.5}, "nuclear_stopping": {"Bi on Bi": {"energy_in_the_laboratory_eV": 2000, "eV_Å²": {"r²SCAN": 2620.0, "ZBL": 2700.0}}}}, {"energy_eV": 3000, "area_Å²": {"r²SCAN": 1.49, "LDA": 1.49, "PBE0": 1.49, "ωB97M-V": 1.49, "Hartree–Fock": 1.5, "ZBL": 1.59, "Kr–C": 1.36, "Molière": 1.59}, "formulas'_errors_in_%_of_r²SCAN's_area": {"ZBL": 6.3, "Kr–C": -9.1, "Molière": 6.3}, "nuclear_stopping": {"Bi on Bi": {"energy_in_the_laboratory_eV": 6000, "eV_Å²": {"r²SCAN": 4480.0, "ZBL": 4760.0}}}}]}, "electronic_states": {"about": "In r²SCAN. The screening is the energy as a share of the bare nuclei's repulsion. The spin is the excess of electrons with one spin over those with the other, or 2S. Where S² is well over S(S + 1), the determinant mixes several spin states, and its spin needn't be the true ground state's. Other methods' spins are given where their lowest configuration's differs. A dipole is positive if the second atom's end is. The next configuration's energy is over the lowest's, and is given only where one that was run lies within 1 eV. It has to differ in its numbers of σ, π, δ or φ electrons, or of doubly filled orbitals.", "values": [{"distance_Å": 0.45, "screening": 0.0398, "electrons": "54 σ, 64 π, 36 δ, 12 φ", "spin": 0, "S²": 0.0, "highest_filled_level_eV": -2.99, "next_configuration_eV": 0.24, "starts_tried": 14}, {"distance_Å": 0.5, "screening": 0.0312, "electrons": "54 σ, 66 π, 34 δ, 12 φ", "spin": 4, "S²": 6.01, "highest_filled_level_eV": -3.7, "starts_tried": 21}, {"distance_Å": 0.6, "screening": 0.0203, "electrons": "54 σ, 68 π, 32 δ, 12 φ", "spin": 0, "S²": 0.0, "highest_filled_level_eV": -3.97, "starts_tried": 21}, {"distance_Å": 0.7, "screening": 0.0138, "electrons": "54 σ, 68 π, 34 δ, 10 φ", "spin": 0, "S²": 2.0, "highest_filled_level_eV": -1.63, "spin_in_other_methods": {"LDA": 4, "PBE0": 4, "ωB97M-V": 4, "Hartree–Fock": 4}, "starts_tried": 33}, {"distance_Å": 0.8, "screening": 0.00954, "electrons": "55 σ, 68 π, 34 δ, 9 φ", "spin": 4, "S²": 6.01, "highest_filled_level_eV": -1.23, "next_configuration_eV": 0.78, "starts_tried": 27}, {"distance_Å": 0.9, "screening": 0.00671, "electrons": "58 σ, 68 π, 32 δ, 8 φ", "spin": 0, "S²": 0.48, "highest_filled_level_eV": -3.31, "next_configuration_eV": 0.53, "starts_tried": 17}, {"distance_Å": 1.0, "screening": 0.00472, "electrons": "58 σ, 68 π, 32 δ, 8 φ", "spin": 0, "S²": 0.0, "highest_filled_level_eV": -2.95, "next_configuration_eV": 0.85, "starts_tried": 14}, {"distance_Å": 1.1, "screening": 0.00333, "electrons": "58 σ, 68 π, 32 δ, 8 φ", "spin": 0, "S²": 0.0, "highest_filled_level_eV": -2.97, "starts_tried": 12}, {"distance_Å": 1.2, "screening": 0.00235, "electrons": "58 σ, 68 π, 32 δ, 8 φ", "spin": 0, "S²": 0.0, "highest_filled_level_eV": -3.27, "starts_tried": 12}, {"distance_Å": 1.3, "screening": 0.00167, "electrons": "58 σ, 68 π, 32 δ, 8 φ", "spin": 0, "S²": 0.0, "highest_filled_level_eV": -3.64, "starts_tried": 12}, {"distance_Å": 1.4, "screening": 0.00119, "electrons": "58 σ, 68 π, 32 δ, 8 φ", "spin": 0, "S²": 0.0, "highest_filled_level_eV": -3.99, "starts_tried": 12}, {"distance_Å": 1.5, "screening": 0.000842, "electrons": "58 σ, 68 π, 32 δ, 8 φ", "spin": 0, "S²": 0.0, "highest_filled_level_eV": -4.29, "starts_tried": 10}, {"distance_Å": 1.6, "screening": 0.000593, "electrons": "58 σ, 68 π, 32 δ, 8 φ", "spin": 0, "S²": 0.0, "highest_filled_level_eV": -4.56, "starts_tried": 10}, {"distance_Å": 1.8, "screening": 0.000276, "electrons": "58 σ, 68 π, 32 δ, 8 φ", "spin": 0, "S²": 0.0, "highest_filled_level_eV": -5.05, "starts_tried": 10}, {"distance_Å": 2.0, "screening": 0.000101, "electrons": "58 σ, 68 π, 32 δ, 8 φ", "spin": 0, "S²": 0.0, "highest_filled_level_eV": -5.46, "starts_tried": 10}, {"distance_Å": 2.2, "screening": 6.75e-06, "electrons": "58 σ, 68 π, 32 δ, 8 φ", "spin": 0, "S²": 0.0, "highest_filled_level_eV": -5.79, "starts_tried": 16}, {"distance_Å": 2.4, "screening": -3.96e-05, "electrons": "58 σ, 68 π, 32 δ, 8 φ", "spin": 0, "S²": 0.0, "highest_filled_level_eV": -5.94, "starts_tried": 16}, {"distance_Å": 2.6, "screening": -5.66e-05, "electrons": "58 σ, 68 π, 32 δ, 8 φ", "spin": 0, "S²": 0.24, "highest_filled_level_eV": -5.7, "starts_tried": 17}]}, "convergence_with_the_basis": [{"distance_Å": 0.6, "r²SCAN_eV": {"double_zeta": 3420.9, "triple_zeta": 3353.7, "quadruple_zeta": 3337.9}, "triple_over_quadruple_in_%": 0.5}, {"distance_Å": 1.1, "r²SCAN_eV": {"double_zeta": 307.3, "triple_zeta": 300.3, "quadruple_zeta": 299.0}, "triple_over_quadruple_in_%": 0.4}, {"distance_Å": 1.6, "r²SCAN_eV": {"double_zeta": 37.43, "triple_zeta": 36.74, "quadruple_zeta": 36.49}, "triple_over_quadruple_in_%": 0.7}, {"distance_Å": 2.0, "r²SCAN_eV": {"double_zeta": 5.106, "triple_zeta": 5.014, "quadruple_zeta": 4.932}, "triple_over_quadruple_in_%": 1.6}], "against_VASP": {"about": "How close VASP's PAW files can come. These are other runs than those above: r²SCAN without spin and with Fermi smearing of 0.3 eV, for the pair and its atoms, so that both codes treat spin and occupations alike. The values are free energies. VASP had its PBE-made files, a cubic box of 11 Å and the stated cutoff. Its error is against PySCF with all electrons, and includes those of its frozen cores, its overlapping spheres, its cutoff and its box, and that of PySCF's basis. The box's reached 3.5% in tests with Cs, at 3 eV. VASP's error is given as a percentage only where the all-electron repulsion is over 3 eV. A null is a run that didn't converge or finish, as VASP's may not where its spheres overlap far.", "values": [{"distance_Å": 1.2, "all_electrons_eV": 193.1, "VASP_eV": {"Bi at 400 eV": 94.05, "Bi_d at 400 eV": 123.8, "Bi_sv_GW at 900 eV": 189.6}, "error_in_%": {"Bi at 400 eV": -51.3, "Bi_d at 400 eV": -35.9, "Bi_sv_GW at 900 eV": -1.8}}, {"distance_Å": 1.3, "all_electrons_eV": 125.9, "VASP_eV": {"Bi at 400 eV": 76.17, "Bi_d at 400 eV": 92.11, "Bi_sv_GW at 900 eV": 126.0}, "error_in_%": {"Bi at 400 eV": -39.5, "Bi_d at 400 eV": -26.8, "Bi_sv_GW at 900 eV": 0.1}}, {"distance_Å": 1.4, "all_electrons_eV": 82.55, "VASP_eV": {"Bi at 400 eV": 59.89, "Bi_d at 400 eV": 68.04, "Bi_sv_GW at 900 eV": 84.12}, "error_in_%": {"Bi at 400 eV": -27.4, "Bi_d at 400 eV": -17.6, "Bi_sv_GW at 900 eV": 1.9}}, {"distance_Å": 1.5, "all_electrons_eV": 54.15, "VASP_eV": {"Bi at 400 eV": 45.52, "Bi_d at 400 eV": 48.71, "Bi_sv_GW at 900 eV": 55.71}, "error_in_%": {"Bi at 400 eV": -15.9, "Bi_d at 400 eV": -10.1, "Bi_sv_GW at 900 eV": 2.9}}, {"distance_Å": 1.6, "all_electrons_eV": 35.23, "VASP_eV": {"Bi at 400 eV": 33.11, "Bi_d at 400 eV": 33.39, "Bi_sv_GW at 900 eV": 36.21}, "error_in_%": {"Bi at 400 eV": -6.0, "Bi_d at 400 eV": -5.2, "Bi_sv_GW at 900 eV": 2.8}}, {"distance_Å": 1.8, "all_electrons_eV": 13.68, "VASP_eV": {"Bi at 400 eV": 14.39, "Bi_d at 400 eV": 13.63, "Bi_sv_GW at 900 eV": 13.9}, "error_in_%": {"Bi at 400 eV": 5.2, "Bi_d at 400 eV": -0.4, "Bi_sv_GW at 900 eV": 1.7}}, {"distance_Å": 2.0, "all_electrons_eV": 3.506, "VASP_eV": {"Bi at 400 eV": 3.764, "Bi_d at 400 eV": 3.591, "Bi_sv_GW at 900 eV": 3.58}, "error_in_%": {"Bi at 400 eV": 7.4, "Bi_d at 400 eV": 2.4, "Bi_sv_GW at 900 eV": 2.1}}, {"distance_Å": 2.2, "all_electrons_eV": -1.205, "VASP_eV": {"Bi at 400 eV": -1.191, "Bi_d at 400 eV": -1.173, "Bi_sv_GW at 900 eV": -1.174}}, {"distance_Å": 2.4, "all_electrons_eV": -3.155, "VASP_eV": {"Bi at 400 eV": -3.159, "Bi_d at 400 eV": -3.14, "Bi_sv_GW at 900 eV": -3.139}}]}, "run_times": ["a free atom's levels in PySCF, in r²SCAN and then Hartree–Fock, to choose its frozen core (1 atoms): 11 s on 16 vCPUs (Intel Xeon).", "all-electron runs of a free atom in PySCF: a search of its configurations in r²SCAN, and then LDA, PBE0, ωB97M-V, Hartree–Fock, MP2 and CCSD(T) (1 atoms): 89 s on 16 vCPUs (AMD EPYC).", "all-electron runs of the pair at each distance in PySCF: a search of its configurations in r²SCAN, and then LDA, PBE0, ωB97M-V, Hartree–Fock, MP2 and CCSD(T) (2 atoms): 10,291 s on 32 vCPUs (AMD EPYC).", "a search of the pair's configurations, in all-electron Hartree–Fock in PySCF (2 atoms): 2,340 s on 32 vCPUs (AMD EPYC).", "all-electron r²SCAN single points without spin in PySCF, of the pair and its atoms (2 atoms): 628 s on 16 vCPUs (AMD EPYC)."]}